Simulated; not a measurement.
{"formula": "ZrTiSe3", "space_group": "C2/m", "property": "altermagnetism and spin splitting", "method": {"name": "r²SCAN", "program": "dft", "known_error": "Its classing of a given order agreed with a second analysis for all 137 antiferromagnets in our tests, so it is as sure as the calculated order and structure."}, "notes": ["The remaining notes are on the crystal's structure and ground state.", "Without a U, r²SCAN can turn an insulating sulfide or selenide with moments into a metal, as r²SCAN did GaV₄S₈ in our tests, though most such metals had no gap in HSE06 either.", "r²SCAN can give a metal moments that are too large, or that the real one lacks, and can choose the wrong order."], "values": {"is_altermagnet": false, "largest_spin_moment_within_a_sphere_μB": 0.89}, "structure": {"cell": {"a": 6.501, "b": 11.341, "c": 6.45, "beta": 110}, "sites": [["Zr", "4g", 0, 0.1634, 0], ["Ti", "4h", 0, 0.3326, 0.5], ["Se", "4i", 0.2615, 0, 0.2549], ["Se", "8j", 0.2476, 0.1646, 0.7416]], "relaxed_in": "r²SCAN", "starting_structure": "a calculated one from the Alexandria database"}, "ground_state": {"method": "r²SCAN", "program": "dft", "energy_above_hull_meV_per_atom": 70, "magnetic_order": "antiferromagnetic"}, "notes_on_the_results": {"notes": ["In the calculated order, spins are opposed in all of the Ti–Ti pairs at 3.75 Å and in all at 3.80 Å. The real crystal's pattern can be another.", "It isn't an altermagnet, since an inversion takes one spin's atoms to the other's, which makes the two spins' bands the same at every k-point. None of the orders that were searched is one."]}}